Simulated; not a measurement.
{"formula": "CaScF5", "space_group": "Immm", "property": "orbital make-up of the electronic states", "method": {"name": "r²SCAN, with Löwdin's projections of the states", "program": "our DFT code", "known_error": "In our tests on 61 crystals, our DFT code and VASP agreed within 0.05 eV on a centre and 1 point on a share nine times in ten, but another choice of orbitals often changes a share by 10 to 60% of itself, and typically moves a centre by 0.1 eV, or by 0.3 for an early metal's d and 0.7 for a metal's p."}, "notes": ["Our DFT code projects the states on free atoms' orbitals, made orthogonal by Löwdin's method, and our own script averages over energy, so counts and shares are approximate.", "A shell's centre is the mean energy of the middle 80% of its filled states, over all its element's atoms, and its marks are the means around their 10% and 90% points. Its count includes its share of the bonds, so a formally empty shell has one too.", "What a shell has below the lowest energy that is counted, as in the 2s bands of N, O and F, is left out, so its count can be short.", "Energies are from the valence-band top, and states are counted down to −12 eV. A shell may have gaps between its marks, so its centre is a mean and needn't be a level. Weight in a distant band can pull a mark far out, and the centre too.", "The shares of the highest filled and the lowest empty state are means over any states that are degenerate with them. Those within 0.3 eV can differ, since a flatter band nearby can outweigh that state.", "The rest of the states lies in shells that aren't named, such as most elements' outer s, or in no orbital, as between the atoms. Most metals' empty p shells aren't projected on, so their neighbours' counts and shares take in part of that weight.", "The empty d shell of Ca is projected on for the shares, and not for the counts.", "The d shells of Ca and Sc are wide enough to take in part of the neighbours' states, so their weight in the filled states can be too high.", "The remaining notes are on the crystal's structure and ground state.", "The gap of a halide in r²SCAN is typically 25 to 35% too narrow, by our tests."], "values": {"filled_shells": {"Sc 3d": {"electrons_per_atom": 1.0, "centre_eV": -2.05, "lower_mark_eV": -3.1, "upper_mark_eV": -1.1}, "F 2p": {"electrons_per_atom": 5.7, "centre_eV": -1.24, "lower_mark_eV": -2.4, "upper_mark_eV": -0.3}}, "shares_within_0.3_eV_of_the_valence_band_top_percent": {"F 2p": 99}, "shares_within_0.3_eV_of_the_conduction_band_bottom_percent": {"Sc 3d": 93, "F 2p": 5, "Ca 3d": 1, "the rest": 1}, "shares_of_the_highest_filled_state_percent": {"F 2p": 99}, "shares_of_the_lowest_empty_state_percent": {"Sc 3d": 96, "F 2p": 3, "Ca 3d": 1}}, "structure": {"cell": {"a": 3.984, "b": 6.712, "c": 8.342}, "sites": [["Ca", "2a", 0, 0, 0], ["Sc", "2c", 0.5, 0.5, 0], ["F", "2d", 0.5, 0, 0.5], ["F", "4h", 0, 0.3028, 0.5], ["F", "4i", 0, 0, 0.2619]], "relaxed_in": "r²SCAN", "starting_structure": "a calculated one from the Alexandria database"}, "ground_state": {"method": "r²SCAN", "program": "our DFT code", "energy_above_hull_meV_per_atom": 56, "magnetic_order": "none"}, "run_times": {"this_property": ["Our DFT code, r²SCAN single point with density of states, 2 runs (7 atoms, 8×8×8 k-mesh, 16×16×16 k-mesh for the density of states): 15 to 16 s each on 16 vCPUs (AMD EPYC).", "Of these, the runs added for the analysis of the shells (methods run: r²SCAN) used 4.3 vCPU-minutes.", "Of these, the runs added for the analysis of the band edges (methods run: r²SCAN) used 4.0 vCPU-minutes.", "A calculation may also rest on runs that weren't added for it."]}}